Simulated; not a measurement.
{"formula": "CeSc3(BO3)4", "space_group": "R32", "property": "band gap", "method": {"name": "HSE06, without phonons or spin–orbit coupling", "program": "dft", "known_error": "We have no test on such magnets, and in our tests on 44 magnetic insulators of 3d metals HSE06 missed the measured gap by 0.7 eV on average."}, "notes": ["The remaining notes are on the crystal's structure and ground state.", "r²SCAN+U can choose the wrong magnetic order, or give one to a crystal that really has none."], "caution": "The crystal's structure or ground state is in some doubt; see the notes after the results.", "structure": {"cell": {"a": 9.818, "c": 7.959}, "sites": [["Ce", "3a", 0, 0, 0], ["Sc", "9d", 0.4515, 0, 0], ["B", "3b", 0, 0, 0.5], ["B", "9e", 0.5503, 0, 0.5], ["O", "9e", 0.1404, 0, 0.5], ["O", "9e", 0.4101, 0, 0.5], ["O", "18f", 0.0206, 0.8082, 0.1812]], "relaxed_in": "r²SCAN+U (U = 1 eV on Ce)", "starting_structure": "a measured one from the Crystallography Open Database"}, "values": {"band_gap_eV": 4.79, "gap_type": "direct", "valence_top_at": "Γ", "conduction_bottom_at": "Γ", "least_direct_gap_eV": 4.79, "sizes_of_the_largest_moments_within_atomic_spheres_μB": {"Ce": 0.95}}, "ground_state": {"method": "r²SCAN+U", "program": "dft", "energy_above_hull_meV_per_atom": 0, "band_gap_eV": 2.06, "magnetic_order": "ferromagnetic", "kind_of_order_is_decided_in_this_method": false}, "notes_on_the_results": {"notes": ["Both edges belong to the majority spin.", "The remaining notes are on the crystal's structure and ground state.", "Learned potentials relaxed some other structures of this formula and put them higher, and DFT didn't calculate them, so one may still be lower.", "The magnetic order is undecided, since the lowest states are too close to rank with confidence."]}, "run_times": {"this_property": ["HSE06 single point with band energies (20 atoms, 54 k-points, bands at 2 k-points, spin-polarised): 2.4 min on 16 vCPUs (AMD EPYC)."]}}